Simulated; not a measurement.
{"formula": "Na2Cr3Cl8", "space_group": "C2/m", "property": "Bader charges", "method": {"name": "r²SCAN+U+rVV10 (U = 1 eV on Cr), with Bader's analysis of the density", "program": "our DFT code", "known_error": "In our tests on over 100 crystals, our DFT code's and VASP's mean charges of an element differed by 0.01 e in the median, and by about 0.3 e at most, in perchlorates, where our DFT code's match a calculation with all the electrons."}, "notes": ["Sites are numbered by element in the order of the structure's list, and are given only where an element's atoms differ by 0.05 e or more.", "A Bader charge is not an oxidation state: in a salt it's usually smaller, and in an alloy it also counts how the atoms share the space.", "Our own script averages the atoms' charges, and gives any maximum of the density on a bond between two like atoms of a non-metal or metalloid to those atoms.", "The remaining notes are on the crystal's structure and ground state.", "In our tests on five chlorides and bromides, the gap in r²SCAN with a U was up to 1.5 eV too narrow.", "r²SCAN+U+rVV10 can choose the wrong magnetic order, or give one to a crystal that really has none."], "structure": {"cell": {"a": 13.322, "b": 7.032, "c": 6.72, "beta": 104.84}, "sites": [["Na", "4i", 0.2644, 0, 0.8429], ["Cr", "2a", 0, 0, 0], ["Cr", "4h", 0, 0.2533, 0.5], ["Cl", "4i", 0.112, 0, 0.4336], ["Cl", "4i", 0.3864, 0, 0.5585], ["Cl", "8j", 0.1081, 0.2379, 0.9095]], "relaxed_in": "r²SCAN+U+rVV10 (U = 1 eV on Cr)", "starting_structure": "a calculated one from the Alexandria database"}, "values": {"mean_charges_e": {"Na": 0.89, "Cr": 1.39, "Cl": -0.74}, "charges_of_unlike_sites_e": {"Cl1": -0.73, "Cl2": -0.71, "Cl3": -0.77}, "mean_basin_volumes_Å3": {"Na": 9.7, "Cr": 11.7, "Cl": 30.4}}, "ground_state": {"method": "r²SCAN+U+rVV10", "program": "our DFT code", "energy_above_hull_meV_per_atom": 19, "magnetic_order": "antiferromagnetic"}, "notes_on_the_results": {"notes": ["The basins leave out 2% of the cell, where the density is under 0.001 electrons per bohr³."]}, "run_times": {"this_property": ["Our DFT code, r²SCAN+U+rVV10 single point with Bader charges (26 atoms, 108 k-points, spin-polarised): 1.9 min on 16 vCPUs (Intel Xeon)."]}}